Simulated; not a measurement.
{"formula": "HfTa3C4", "space_group": "Pm-3m", "property": "plasma frequency and Fermi velocity", "method": {"name": "r²SCAN", "program": "The DFT code and BoltzTraP2 26.3.1", "known_error": "In our tests on 28 metals, its plasma frequencies missed the measured ones by 13% in the median and were mostly too high, most of all in the magnets Fe and FeSn, at 1.7 and 2.6 times the measured."}, "notes": ["BoltzTraP2 interpolated the bands from 231 irreducible k-points. The sums over the Fermi surface are at 300 K, without spin–orbit coupling. The plasma frequency is Drude's, unscreened. All electrons are taken to have one mean free path λ, which isn't calculated. Correlations that make electrons heavier are left out."], "values": {"plasma_frequency_eV": 7.35, "rms_fermi_velocity_1e5_m_per_s": 9.28, "resistivity_times_mean_free_path_1e-16_ohm_m2": 8.51}, "structure": {"cell": {"a": 4.5}, "sites": [["Hf", "1a", 0, 0, 0], ["Ta", "3c", 0, 0.5, 0.5], ["C", "1b", 0.5, 0.5, 0.5], ["C", "3d", 0.5, 0, 0]], "relaxed_in": "r²SCAN", "starting_structure": "a calculated one from the Alexandria database"}, "ground_state": {"method": "r²SCAN", "program": "dft", "energy_above_hull_meV_per_atom": 11, "magnetic_order": "none"}, "notes_on_the_results": {"notes": ["On their own k-mesh, these sums have 0.27 states per eV and atom at the Fermi level."]}, "run_times": {"this_property": ["r²SCAN single point with band energies, 4 runs (8 atoms, 500 k-points): from 8 s (bands at 44 k-points) to 30 s (bands at 320 k-points) on 4 vCPUs, summing to 61 s.", "r²SCAN single point with band energies (8 atoms, 500 k-points, bands at 320 k-points): 7 s on 16 vCPUs (AMD EPYC).", "BoltzTraP2, band interpolation and Boltzmann transport, 3 runs (8 atoms, 6 bands): from 10 s (44 irreducible k-points) to 15 s (110 irreducible k-points) on 4 vCPUs, summing to 38 s.", "Together these used 8.5 vCPU-minutes."]}}